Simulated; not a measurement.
{"formula": "FrTl5Br6", "space_group": "C2/m", "property": "relaxed structure and formation energy", "method": {"name": "r²SCAN+rVV10", "program": "our DFT code", "known_error": "On compounds with a large volume per atom in our tests, it missed measured formation enthalpies by 0.06 eV per atom and volumes by 1.7% on average."}, "notes": ["A learned potential took the relaxation's first steps, and DFT finished it. No distortion of lower symmetry was looked for, except any that an order of spins or orbitals brings, so the crystal may be unstable against one.", "The values with spin–orbit coupling rest on a further run, with no atom moved. All the others leave it out. In our tests on six compounds, our DFT code and VASP differed by 0.01 eV per atom on average in the coupling's effect on the formation energy.", "The hull is built from a list of measured and predicted phases of these elements, in the same method. Most of those were relaxed by a learned potential and then loosely by DFT, which in a few left the potential's cell as it was.", "A label such as Tl1 counts that element's sites, in the structure's order.", "The formation energy is relative to bcc Fr (a calculated form, as the solid has never been made), hcp Tl and solid Br₂.", "Our list of phases has no other structure of this formula, so none was compared.", "Nearly all the compounds of Fr from which the hull is built are copies of like elements' compounds, so a missing competing phase is likelier than usual.", "Francium has no stable isotope, so this crystal is radioactive.", "Without spin–orbit coupling, the gap in r²SCAN+rVV10 of a halide of Tl or Pb is typically about 10% too narrow.", "With spin–orbit coupling a gap in r²SCAN+rVV10 is usually too narrow, so it needn't be nearer the real one than the gap without."], "values": {"formation_energy_eV_per_atom": -1.082, "energy_above_hull_meV_per_atom": 45, "band_gap_eV": 2.89, "gap_is_direct": false, "least_direct_gap_eV": 2.93, "density_g_per_cm3": 6.3, "volume_Å3_per_atom": 37.88, "magnetic_order": "none", "formation_energy_with_spin_orbit_eV_per_atom": -1.011, "band_gap_with_spin_orbit_eV": 2.61, "least_direct_gap_with_spin_orbit_eV": 2.66, "dimensions_of_bonding": 3, "is_polar": false, "nearest_neighbours_Å": {"Tl–Br": 3.21, "Fr–Br": 3.52}, "neighbours": {"Fr": "6 Br (2 at 3.52 and 4 at 3.59 Å) [FrBr₆ octahedron]", "Tl1": "6 Br (2 at 3.22 and 4 at 3.35 Å) [TlBr₆ octahedron, angles 84 to 96°]", "Tl2": "6 Br (2 at 3.27, 2 at 3.35 and 2 at 3.37 Å) [TlBr₆ octahedron, angles 86 to 101°]", "Tl3": "6 Br (2 at 3.21, 2 at 3.38 and 2 at 3.42 Å) [TlBr₆ octahedron, angles 84 to 99°]", "Br1": "5 Tl (1 at 3.22, 2 at 3.27 and 2 at 3.42 Å) and 1 Fr at 3.52 Å", "Br2": "5 Tl at 3.21 to 3.38 Å and 1 Fr at 3.59 Å"}, "lowest_mixture_of_other_formulas": [{"formula": "TlBr", "space_group": "Pm-3m", "share_of_atoms": 0.833, "formation_energy_eV_per_atom": -0.954, "structure_is_from": "the Materials Project"}, {"formula": "FrBr", "space_group": "Pm-3m", "share_of_atoms": 0.167, "formation_energy_eV_per_atom": -1.992, "structure_is_by_analogy": true}], "energy_above_that_mixture_meV_per_atom": 45}, "structure": {"cell": {"a": 8.307, "b": 14.021, "c": 8.245, "beta": 108.78}, "sites": [["Fr", "2a", 0, 0, 0], ["Tl", "2d", 0, 0.5, 0.5], ["Tl", "4g", 0, 0.3294, 0], ["Tl", "4h", 0, 0.1581, 0.5], ["Br", "4i", 0.2806, 0, 0.7582], ["Br", "8j", 0.2313, 0.3222, 0.7317]], "relaxed_in": "r²SCAN+rVV10", "before_relaxation": {"source": "a guess, made by putting other elements into another crystal's structure, with its cell estimated from like compounds, by learned potentials and a fit to DFT's volumes", "space_group": "C2/m", "cell": {"a": 8.363, "b": 14.429, "c": 8.335, "beta": 109.45}, "sites": [["Fr", "2a", 0, 0, 0], ["Tl", "2d", 0, 0.5, 0.5], ["Tl", "4g", 0, 0.3317, 0], ["Tl", "4h", 0, 0.1638, 0.5], ["Br", "4i", 0.2728, 0, 0.7555], ["Br", "8j", 0.2361, 0.3254, 0.7359]]}}, "notes_on_the_results": {"notes": ["Through their 6 Br, Tl1 and Tl3 each share edges with 10 Tl, and corners with 4 Tl (Tl–Br–Tl 171 to 172°). Through its 6 Br, Tl2 shares edges with 9 Tl, and corners with 6 Tl (Tl–Br–Tl 171 to 172°). That count leaves out Fr.", "The relaxed crystal is itself among the listed phases, one built by analogy with a form of CsTl₅Br₆.", "No moments survive from a start with parallel spins.", "The band gap is indirect, from Γ to the zone-boundary point k = (0, 1, 0). The least direct gap lies at the zone-boundary point k = (0, 1, 0). Here k is in the reciprocal axes of the conventional cell."]}, "run_times": {"relaxation_and_ground_state": ["The learned potential PET-MAD, first guess at the structure, which DFT may not use (12 atoms): 9 s on 4 vCPUs (AMD EPYC).", "Our DFT code, r²SCAN+rVV10 single point, 2 runs (12 atoms): 48 s (16 k-points) and 2.4 min (3×3×3 k-mesh, spin-polarised) on 4 vCPUs (Intel Xeon).", "Our DFT code, r²SCAN+rVV10 relaxation, 2 runs (12 atoms): 35 s (100 k-points, 2 steps) and 91 s (3×3×3 k-mesh, 9 steps) on 16 vCPUs (Intel Xeon).", "Our DFT code, r²SCAN+rVV10 single point with band energies, 2 runs (12 atoms, 3×3×3 k-mesh): 18 s (bands at 38 k-points) and 23 s (bands at 75 k-points) on 16 vCPUs (Intel Xeon).", "Our DFT code, r²SCAN+rVV10+SOC single point with band energies, 2 runs (12 atoms, 16 k-points): 54 s (bands at 8 k-points) and 8.3 min (with a search for the band edges over many further k-points) on 16 vCPUs (Intel Xeon).", "Together these used 3.4 vCPU-hours."]}}